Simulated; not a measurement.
{"step": "RuHF4* + H* → RuF4* + H2*", "face": "Ru(0001)", "about": "Part of a network of reactions for the thermal atomic layer deposition of Ru on itself. The slab was cut from the crystal at rev-vdW-DF2's lattice (a = 2.711, c = 4.276 Å), and is 6.4 Å thick, with its lowest 50% of atoms held. In rev-vdW-DF2's tests of this slab with Cl, CO and an adatom, a finer k-mesh than the energies' moved an energy of adsorption by up to 0.01 eV (0.5%), a wider cell (where the site was the same) by 0.01 eV (0.6%), and more held layers by 0.07 eV (3.3%), where the percentages are of those energies' mean size.", "method": "Plane-wave PAW DFT in our DFT code. rev-vdW-DF2 made the structures and vibrations, from starts that learned potentials proposed, and r²SCAN+rVV10, optB88-vdW and RPBE are single points on those structures. optB88-vdW is close kin to rev-vdW-DF2, so their agreement shows little, and RPBE has no dispersion, so it binds large fragments too weakly. A star marks what is adsorbed. Each fragment is alone in its cell on a clean face, where a film that grows is crowded and rough. Energies are electronic, with no zero-point energy unless they say so. The slab is Ru64, with its lowest 32 atoms held, in a cell of 1.02 nm² by 27.5 Å, with a dipole correction. Its k-mesh is 2×2 shifted for structures and 3×3 shifted for energies, which are extrapolated from a Gaussian smearing of 0.2 eV. Each energy had a search for lower electronic states. rev-vdW-DF2's also tested for a magnet, and the other methods have spin only where it found one. Wavenumbers are with the slab held still, so by the reduced mass the stretch of a bond to one of its atoms is too low, by up to about half where that atom is much the lighter. Reactants and products are each at their lowest found, and apart, from runs that aren't among those timed here. For a metal complex that any cycle doses, a whole silane, H2, O2, O3 and N2O, that is only among the forms in which it lands from the gas. Atoms count as bonded within 1.22 times the sum of their covalent radii plus 0.1 Å, and hollows of different stacking aren't told apart.", "search": "The learned potential PET-MAD began 54 scans and 120 guesses with the bonds half made, and refined the lowest, which it also tried at 72 other places. Another learned potential climbed from 32 copies of the lowest tops. DFT tried 3 of the lowest paths, and a lower one may exist. Moves between sites and conformers are taken to be faster than the step. One calculator jumped between all these structures, which is the likely cause of any warning on its trajectory's energy. This is a second and harder search, whose top is given in place of the first one's.", "known_errors": ["Against 15 barriers of small molecules on Ru, Rh, Ir and NiAl, derived from measurements (three are those of functionals that match molecular beams, one of them RPBE), the mean absolute error was 0.41 eV (46% of the mean size) in rev-vdW-DF2, 0.50 (55%) in r²SCAN+rVV10, 0.35 (39%) in optB88-vdW and 0.16 (18%) in RPBE. On average rev-vdW-DF2 put the 7 from the gas 0.56 eV (77%) too low, the 5 splittings on the surface 0.29 eV (31%) too low and the 3 recombinations 0.28 eV (22%) too high. In rev-vdW-DF2, 29 differences between them of over 0.2 eV (0.87 on average) were 58% off, and 86% had the right sign. So rev-vdW-DF2 missed our pass mark (0.2 eV and 25%, with differences under 50% off and 85% right in sign). RPBE met it. Trends between faces are barely tested. No measured case had a halogen, a precursor or a large ligand, or was on Mo or a silicide.", "In all 26 whole reactions that were checked against tabulated enthalpies (of metal halides, carbonyls and RuO₄), all four methods put the way from the gaseous precursor to the film too far uphill, by a mean 1.6 to 1.9 eV a molecule (47% to 57% of the mean size). Their spread doesn't show this error, and how it's shared among the steps is unknown.", "A random 162 steps were searched again on PET-MAD alone, about three times as hard and from another seed. In rev-vdW-DF2 its top was over 0.1 eV lower (about 14% of a typical barrier) in 24, and that much higher in 11. Only 10 of the lower ones were converged saddles that lead to the products, and those were at most 0.5 eV lower.", "As a test of the program alone, VASP made r²SCAN+rVV10 single points on the same structures for 1099 steps of smaller fragments without spin. Its barriers differed from our DFT code's by a mean 0.004 eV (0.6% of their mean size), and by at most 0.03."], "outcome": "The top is a saddle that was converged on DFT's forces, with a negative curvature along its mode. DFT relaxations from its two sides gave the structures before and after it. Those could stop at 0.05 eV/Å, so either may be a shelf and no true minimum.", "top_above_the_reactants_eV": {"rev-vdW-DF2": 1.0, "r²SCAN+rVV10": 1.04, "optB88-vdW": 0.97, "RPBE": 0.95, "range": "0.09 eV, 9% of their mean size (0.07 eV without RPBE)"}, "reaction_energy_eV": {"rev-vdW-DF2": 0.35, "r²SCAN+rVV10": 0.3, "optB88-vdW": 0.24, "RPBE": 0.43, "range": "0.19 eV, 58% of their mean size (0.11 eV without RPBE)", "signs": "agree"}, "rates": {"about": "By transition-state theory, at kT/h over the highest in free energy of the top and the two sides, with no tunnelling, diffusion or count of equivalent paths. Where two fragments meet, a constant is per site, and is to be multiplied by both coverages. The adsorbate's atoms vibrate harmonically on a rigid slab, with imaginary modes and those under 50 cm⁻¹ raised to that, which understates the entropy of what is loosely bound.", "°C": [200, 300, 400], "forward": {"rev-vdW-DF2_zero_point_change_to_the_top_eV": -0.02, "rev-vdW-DF2_prefactor_over_the_top_at_300_°C_per_s": "3.7e+13", "log10_rate_constant_per_s": {"rev-vdW-DF2": [3.0, 4.9, 6.3], "r²SCAN+rVV10": [2.5, 4.5, 5.9], "optB88-vdW": [3.3, 5.2, 6.5], "RPBE": [3.5, 5.4, 6.7], "range": [1.0, 0.9, 0.8], "range_without_RPBE": [0.8, 0.7, 0.6]}}, "backward": {"rev-vdW-DF2_zero_point_change_to_the_top_eV": 0.0, "rev-vdW-DF2_prefactor_over_the_top_at_300_°C_per_s": "5.1e+12", "log10_rate_constant_per_s": {"rev-vdW-DF2": [5.8, 7.0, 7.8], "r²SCAN+rVV10": [4.7, 6.1, 7.1], "optB88-vdW": [4.9, 6.3, 7.2], "RPBE": [7.2, 8.2, 8.8], "range": [2.5, 2.1, 1.7], "range_without_RPBE": [1.1, 0.9, 0.7]}}}, "in_rev-vdW-DF2": {"apart": {"RuHF4*": "Ru to 3 Ru; F to 1 Ru (×3); H to 1 Ru", "H*": "H to 3 Ru", "RuF4*": "Ru to 1 Ru; F to 1 Ru (×4)", "H2*": "H to 1 Ru (×2)"}, "along_the_path": {"before": {"eV_against_the_top_on_the_structures_mesh": -0.7, "parting_Ru1–H6_Å": 1.7, "forming_H6–H7_Å": 2.37, "bonded": "Ru to 4 Ru; F to 1 Ru (×3); H to 1 Ru; H to 3 Ru"}, "top": {"eV_against_the_top_on_the_structures_mesh": 0.0, "parting_Ru1–H6_Å": 2.59, "forming_H6–H7_Å": 0.93, "bonded": "Ru to 3 Ru; F to 1 Ru (×3); H to 1 Ru (×2)"}, "after": {"eV_against_the_top_on_the_structures_mesh": -0.61, "parting_Ru1–H6_Å": 3.2, "forming_H6–H7_Å": 0.88, "bonded": "Ru to 2 Ru; F to 1 Ru (×3); H to 1 Ru (×2)"}}, "at_the_top": {"bonds_to_the_slab_Å": {"Ru1–Ru(s)": [2.51, 2.51, 2.92], "F2–Ru(s)": [2.15], "F3–Ru(s)": [2.11], "F5–Ru(s)": [2.15], "H6–Ru(s)": [1.74], "H7–Ru(s)": [1.74]}, "own_bonds_Å": {"Ru1–F2": 2.01, "Ru1–F3": 2.02, "Ru1–F4": 1.9, "Ru1–F5": 2.01, "H6–H7": 0.93}, "bader_charge_e": -1.17, "bader_charges_e": {"Ru1": 1.22, "F2": -0.6, "F3": -0.59, "F4": -0.56, "F5": -0.6, "H6": 0.0, "H7": -0.03}, "work_function_eV": {"clean": 5.3, "with_it": 5.94}, "d_band_centre_of_the_bonded_atoms_when_clean_eV": -1.46, "largest_move_of_a_slab_atom_Å": 0.13, "wavenumbers_cm-1": "31 44 47 85 135 160 166 181 191 260 289 290 341 388 402 452 486 578 858 1687 2200", "structure_Å": "Ru1 0.00 0.00 2.06; F2 -1.02 -1.73 2.11; F3 1.75 -1.01 2.16; F4 -1.02 0.59 3.55; F5 0.99 1.75 2.11; H6 -2.23 1.29 1.85; H7 -3.03 1.73 1.64; Ru(s) -1.00 -1.12 0.05; Ru(s) 1.84 -1.06 0.05; Ru(s) 0.47 1.42 0.05; Ru(s) -2.28 1.31 0.12"}}, "doubts": ["Some of these results are doubtful; see the notes after them."], "notes_on_the_results": {"doubts": ["On a rigid slab the saddle has no imaginary mode, so its lowest one is left out of the rates."]}, "run_times": ["a search for a fragment's poses with the learned potential PET-MAD (70 atoms): 1,287 s on 16 vCPUs (AMD EPYC).", "a search for a step's saddles with the learned potential PET-MAD (71 atoms): 2,776 s on 16 vCPUs (AMD EPYC).", "rev-vdW-DF2 search for a saddle and its ends in our DFT code, with the learned potential PET-MAD choosing the steps, 2 runs (71 atoms): 547 to 890 s each on 16 vCPUs (AMD EPYC).", "rev-vdW-DF2 relaxation of a slab in our DFT code (64 atoms): 29 s on 16 vCPUs (AMD EPYC).", "rev-vdW-DF2 single point on a slab in our DFT code, with a search for lower electronic states, 3 runs (64 to 71 atoms): 17 to 689 s each on 16 vCPUs (AMD EPYC, Intel Xeon).", "r²SCAN+rVV10 single point on a slab in our DFT code, with a search for lower electronic states, 2 runs (64 to 71 atoms): 163 to 195 s each on 16 vCPUs (AMD EPYC).", "optB88-vdW single point on a slab in our DFT code, with a search for lower electronic states, 2 runs (64 to 71 atoms): 38 to 54 s each on 16 vCPUs (AMD EPYC).", "RPBE single point on a slab in our DFT code, with a search for lower electronic states, 2 runs (64 to 71 atoms): 31 to 38 s each on 16 vCPUs (AMD EPYC).", "searches for saddles and their ends with a learned potential, and not DFT (71 atoms): 13 s on one shared H100.", "rev-vdW-DF2 force constants of an adsorbate by finite differences in our DFT code, 2 runs (71 atoms): 236 to 286 s each on 16 vCPUs (AMD EPYC)."]}